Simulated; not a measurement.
{"step": "CH2C* → CH2* + C*", "face": "Rh(100)", "about": "Part of a network of reactions for the thermal atomic layer deposition of Rh on itself. The slab was cut from the crystal at rev-vdW-DF2's lattice (a = 3.811 Å), and is 7.6 Å thick, with its lowest 60% of atoms held. In rev-vdW-DF2 its surface energy is 14% above that of the lowest face that was tried, (111). In rev-vdW-DF2's tests of this slab with Cl, CO and an adatom, a finer k-mesh than the energies' moved an energy of adsorption by up to 0.01 eV (0.6%), a wider cell (where the site was the same) by 0.007 eV (0.4%), and more held layers by 0.02 eV (1.1%), where the percentages are of those energies' mean size.", "method": "Plane-wave PAW DFT in our DFT code. rev-vdW-DF2 made the structures and vibrations, from starts that learned potentials proposed, and r²SCAN+rVV10, optB88-vdW and RPBE are single points on those structures. optB88-vdW is close kin to rev-vdW-DF2, so their agreement shows little, and RPBE has no dispersion, so it binds large fragments too weakly. A star marks what is adsorbed. Each fragment is alone in its cell on a clean face, where a film that grows is crowded and rough. Energies are electronic, with no zero-point energy unless they say so. The slab is Rh80, with its lowest 48 atoms held, in a cell of 1.16 nm² by 22.5 Å, with a dipole correction. Its k-mesh is 2×2 shifted for structures and 3×3 for energies, which are extrapolated from a Gaussian smearing of 0.2 eV. Each energy had a search for lower electronic states. rev-vdW-DF2's also tested for a magnet, and the other methods have spin only where it found one. Wavenumbers are with the slab held still, so by the reduced mass the stretch of a bond to one of its atoms is too low, by up to about half where that atom is much the lighter. Reactants and products are each at their lowest found, and apart, from runs that aren't among those timed here. Atoms count as bonded within 1.22 times the sum of their covalent radii plus 0.1 Å, and hollows of different stacking aren't told apart.", "search": "The learned potential PET-MAD began 18 scans and 40 guesses with the bonds half made, and refined the lowest, which it also tried at 24 other places. Another learned potential climbed from 32 copies of the lowest tops. DFT tried 1 of the lowest paths, and a lower one may exist. Moves between sites and conformers are taken to be faster than the step. One calculator jumped between all these structures, which is the likely cause of any warning on its trajectory's energy.", "known_errors": ["Against 15 barriers of small molecules on Ru, Rh, Ir and NiAl, derived from measurements (three are those of functionals that match molecular beams, one of them RPBE), the mean absolute error was 0.41 eV (46% of the mean size) in rev-vdW-DF2, 0.50 (55%) in r²SCAN+rVV10, 0.35 (39%) in optB88-vdW and 0.16 (18%) in RPBE. On average rev-vdW-DF2 put the 7 from the gas 0.56 eV (77%) too low, the 5 splittings on the surface 0.29 eV (31%) too low and the 3 recombinations 0.28 eV (22%) too high. In rev-vdW-DF2, 29 differences between them of over 0.2 eV (0.87 on average) were 58% off, and 86% had the right sign. So rev-vdW-DF2 missed our pass mark (0.2 eV and 25%, with differences under 50% off and 85% right in sign). RPBE met it. Trends between faces are barely tested. No measured case had a halogen, a precursor or a large ligand, or was on Mo or a silicide.", "A random 162 steps were searched again on PET-MAD alone, about three times as hard and from another seed. In rev-vdW-DF2 its top was over 0.1 eV lower (about 14% of a typical barrier) in 24, and that much higher in 11. Only 10 of the lower ones were converged saddles that lead to the products, and those were at most 0.5 eV lower.", "As a test of the program alone, VASP made r²SCAN+rVV10 single points on the same structures for 1099 steps of smaller fragments without spin. Its barriers differed from our DFT code's by a mean 0.004 eV (0.6% of their mean size), and by at most 0.03."], "outcome": "The top is a saddle that was converged on DFT's forces, with a negative curvature along its mode. DFT relaxations from its two sides gave the structures before and after it. Those could stop at 0.05 eV/Å, so either may be a shelf and no true minimum.", "top_above_the_reactants_eV": {"rev-vdW-DF2": 1.11, "r²SCAN+rVV10": 1.11, "optB88-vdW": 1.2, "RPBE": 1.21, "range": "0.10 eV, 9% of their mean size (0.09 eV without RPBE)"}, "reaction_energy_eV": {"rev-vdW-DF2": -0.23, "r²SCAN+rVV10": -0.4, "optB88-vdW": -0.06, "RPBE": -0.04, "range": "0.36 eV, 197% of their mean size (0.34 eV without RPBE)", "signs": "agree"}, "rates": {"about": "By transition-state theory, at kT/h over the highest in free energy of the top and the two sides, with no tunnelling, diffusion or count of equivalent paths. Where two fragments meet, a constant is per site, and is to be multiplied by both coverages. The adsorbate's atoms vibrate harmonically on a rigid slab, with imaginary modes and those under 50 cm⁻¹ raised to that, which understates the entropy of what is loosely bound.", "°C": [200, 300, 400], "forward": {"rev-vdW-DF2_zero_point_change_to_the_top_eV": -0.09, "rev-vdW-DF2_prefactor_over_the_top_at_300_°C_per_s": "9.9e+12", "log10_rate_constant_per_s": {"rev-vdW-DF2": [2.1, 4.0, 5.4], "r²SCAN+rVV10": [2.1, 4.0, 5.4], "optB88-vdW": [1.1, 3.2, 4.7], "RPBE": [1.0, 3.1, 4.7], "range": [1.1, 0.9, 0.7], "range_without_RPBE": [1.0, 0.8, 0.7]}}, "backward": {"rev-vdW-DF2_zero_point_change_to_the_top_eV": 0.05, "rev-vdW-DF2_prefactor_over_the_top_at_300_°C_per_s": "1.2e+13", "log10_rate_constant_per_s": {"rev-vdW-DF2": [-1.8, 0.9, 2.7], "r²SCAN+rVV10": [-3.6, -0.7, 1.4], "optB88-vdW": [-1.0, 1.5, 3.3], "RPBE": [-0.9, 1.6, 3.4], "range": [2.7, 2.3, 2.0], "range_without_RPBE": [2.6, 2.2, 1.9]}}}, "in_rev-vdW-DF2": {"apart": {"CH2C*": "C to 4 Rh; C to 1 Rh", "CH2*": "C to 4 Rh; H to 2 Rh", "C*": "C to 5 Rh"}, "along_the_path": {"before": {"eV_against_the_top_on_the_structures_mesh": -1.09, "parting_C1–C2_Å": 1.42, "bonded": "C to 4 Rh; C to 1 Rh"}, "top": {"eV_against_the_top_on_the_structures_mesh": 0.0, "parting_C1–C2_Å": 1.79, "bonded": "C to 5 Rh; C to 2 Rh"}, "after": {"eV_against_the_top_on_the_structures_mesh": -1.95, "parting_C1–C2_Å": 3.02, "bonded": "C to 5 Rh; C to 4 Rh; H to 2 Rh"}}, "at_the_top": {"bonds_to_the_slab_Å": {"C1–Rh(s)": [2.0, 2.0, 2.02, 2.02, 2.19], "C2–Rh(s)": [2.11, 2.13]}, "own_bonds_Å": {"C1–C2": 1.79, "C2–H3": 1.09, "C2–H4": 1.1}, "bader_charge_e": -0.55, "bader_charges_e": {"C1": -0.43, "C2": -0.28, "H3": 0.08, "H4": 0.09}, "work_function_eV": {"clean": 5.37, "with_it": 5.2}, "d_band_centre_of_the_bonded_atoms_when_clean_eV": -1.81, "largest_move_of_a_slab_atom_Å": 0.21, "wavenumbers_cm-1": "461i 158 198 429 449 510 553 712 765 1289 2886 3067", "structure_Å": "C1 0.00 0.00 0.35; C2 0.02 -1.17 1.71; H3 0.04 -0.45 2.54; H4 -0.04 -2.22 2.05; Rh(s) 0.00 0.03 -1.84; Rh(s) -1.39 1.44 0.08; Rh(s) -1.44 -1.37 0.17; Rh(s) 1.40 1.43 0.08; Rh(s) 1.45 -1.37 0.17"}}, "notes": ["Past the top further bonds part, to give CH* + C* + H*, so the path doesn't end at the equation's products, and any backward rate follows only from detailed balance."], "run_times": ["a search for a fragment's poses with the learned potential PET-MAD (84 atoms): 254 s on 16 vCPUs (Intel Xeon).", "a search for a step's saddles with the learned potential PET-MAD (84 atoms): 1,887 s on 16 vCPUs (Intel Xeon).", "rev-vdW-DF2 search for a saddle and its ends in our DFT code, with the learned potential PET-MAD choosing the steps (84 atoms): 2,223 s on 16 vCPUs (Intel Xeon).", "rev-vdW-DF2 relaxation of a slab in our DFT code (80 atoms): 67 s on 16 vCPUs (Intel Xeon).", "rev-vdW-DF2 single point on a slab in our DFT code, with a search for lower electronic states, 3 runs (80 to 84 atoms): 26 to 531 s each on 16 vCPUs (AMD EPYC, Intel Xeon).", "r²SCAN+rVV10 single point on a slab in our DFT code, with a search for lower electronic states, 2 runs (80 to 84 atoms): 155 to 309 s each on 16 vCPUs (AMD EPYC, Intel Xeon).", "optB88-vdW single point on a slab in our DFT code, with a search for lower electronic states, 2 runs (80 to 84 atoms): 79 to 98 s each on 16 vCPUs (Intel Xeon).", "RPBE single point on a slab in our DFT code, with a search for lower electronic states, 2 runs (80 to 84 atoms): 41 to 90 s each on 16 vCPUs (Intel Xeon).", "searches for saddles and their ends with a learned potential, and not DFT (84 atoms): 22 s on one shared H100.", "rev-vdW-DF2 force constants of an adsorbate by finite differences in our DFT code (84 atoms): 476 s on 16 vCPUs (AMD EPYC)."]}